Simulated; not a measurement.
{"series": "A free film of tetragonal (P4₂/nmc) HfO2 with (101) faces, 2 layers of cations thick, bare", "what_changes": "the strain", "about": "These values are gathered from the members' own records, and the series may have further members that aren't given here. A pair of members is compared in the methods that have both. The methods disagree on it if two put it in opposite orders, each by more than any stated margin, and it's otherwise too close to tell if one is within that margin. Signs are counted likewise. A percentage is null where the mean size is within the margin. Agreement between methods doesn't show that they're right.", "quantities": [{"quantity": "the film's energy over the compound's usual crystal, in meV per cation", "methods_and_checks": ["Single points, in VASP unless another code is named, on r²SCAN+rVV10 structures that the learned potential PET-MAD searched, at 0 K with static nuclei. One-shot HSE06 is HSE06's energy and levels on r²SCAN+rVV10's orbitals, without self-consistency. r²SCAN+rVV10's bare surface energies, as means over Wulff shapes, against 17 measured on oxides, nearly all by calorimetry on powders: 28% off on average (our mark is 25%), and 7 are too large in size; the changes between them are 79% off (mark 50%), and 37 of 49 go the right way. This missed our marks. The measurements disagree too: monoclinic ZrO2 has 3.45 J/m² by its heat of solution (Radha et al., 2009), and 1.93 by that of adsorbing water (Drazin and Castro, 2015). r²SCAN+rVV10's shifts of the outer atoms, against 18 from diffraction on TiO2, Al2O3, MgO and ZnO: 64% off on average (our mark is 40%), and 12 are too large in size; 16 of 18 have the right sign. This missed our marks. A search with twice the effort, from another seed, found a lower form, by over 0.02 J/m², in 0 of 40 bare films that keep their phase. The largest gain was 0.00 J/m², or 0% of their mean surface energy. The records give the forms so found, but a film with no such start may have missed as much."], "members": [{"member": "at its crystal's own lattice", "r²SCAN+rVV10": 1158.7, "r²SCAN": 1018.4, "PBEsol": 956.5, "LDA": 1100.3, "one-shot HSE06": 950.9, "HSE06": 948.2}, {"member": "with its lattice free", "note": "It has left its phase, as it was cut.", "r²SCAN+rVV10": 877.9, "r²SCAN": 761.3, "PBEsol": 696.4, "LDA": 780.2, "one-shot HSE06": 682.7, "HSE06": 681.9}], "agreement": {"margin": 7.0, "all methods": {"on_each_member's_sign": {"agree": 2, "disagree": 0}, "on_each_pair's_order": {"agree": 1, "disagree": 0}}, "r²SCAN against r²SCAN+rVV10": {"on_each_member's_sign": {"agree": 2, "disagree": 0}, "on_each_pair's_order": {"agree": 1, "disagree": 0}, "mean_difference": -128.0, "mean_absolute_difference_as_percent_of_the_mean_size": 12.6, "mean_absolute_difference_in_changes_between_members_as_percent_of_their_mean_size": 8.4}, "PBEsol against r²SCAN+rVV10": {"on_each_member's_sign": {"agree": 2, "disagree": 0}, "on_each_pair's_order": {"agree": 1, "disagree": 0}, "mean_difference": -192.0, "mean_absolute_difference_as_percent_of_the_mean_size": 18.8, "mean_absolute_difference_in_changes_between_members_as_percent_of_their_mean_size": 7.4}, "LDA against r²SCAN+rVV10": {"on_each_member's_sign": {"agree": 2, "disagree": 0}, "on_each_pair's_order": {"agree": 1, "disagree": 0}, "mean_difference": -78.1, "mean_absolute_difference_as_percent_of_the_mean_size": 7.7, "mean_absolute_difference_in_changes_between_members_as_percent_of_their_mean_size": 14.0}, "one-shot HSE06 against r²SCAN+rVV10": {"on_each_member's_sign": {"agree": 2, "disagree": 0}, "on_each_pair's_order": {"agree": 1, "disagree": 0}, "mean_difference": -202.0, "mean_absolute_difference_as_percent_of_the_mean_size": 19.8, "mean_absolute_difference_in_changes_between_members_as_percent_of_their_mean_size": 4.5}, "HSE06 against r²SCAN+rVV10": {"on_each_member's_sign": {"agree": 2, "disagree": 0}, "on_each_pair's_order": {"agree": 1, "disagree": 0}, "mean_difference": -203.0, "mean_absolute_difference_as_percent_of_the_mean_size": 20.0, "mean_absolute_difference_in_changes_between_members_as_percent_of_their_mean_size": 5.2}}}, {"quantity": "the film's gap, in eV", "methods_and_checks": ["Single points, in VASP unless another code is named, on r²SCAN+rVV10 structures that the learned potential PET-MAD searched, at 0 K with static nuclei. One-shot HSE06 is HSE06's energy and levels on r²SCAN+rVV10's orbitals, without self-consistency. The crystals' ionisation energies in HSE06, one-shot or self-consistent, against 9 from photoemission on oxides and GaN: 7% off on average (our mark is 10%), and 3 are too large in size; the changes between them are 71% off (mark 50%), and 24 of 27 go the right way. This missed our marks. A search with twice the effort, from another seed, found a lower form, by over 0.02 J/m², in 0 of 40 bare films that keep their phase. The largest gain was 0.00 J/m², or 0% of their mean surface energy. The records give the forms so found, but a film with no such start may have missed as much. One-shot gaps are wider than self-consistent ones by 10% in TiO2, 32% in CeO2, and within 5% of them in our other compounds that had both."], "members": [{"member": "at its crystal's own lattice", "r²SCAN+rVV10": 4.97, "one-shot HSE06": 6.24, "HSE06": 6.09}, {"member": "with its lattice free", "note": "It has left its phase, as it was cut.", "r²SCAN+rVV10": 5.21, "one-shot HSE06": 6.47, "HSE06": 6.37}], "agreement": {"margin": 0.05, "all methods": {"on_each_member's_sign": {"agree": 2, "disagree": 0}, "on_each_pair's_order": {"agree": 1, "disagree": 0}}, "one-shot HSE06 against r²SCAN+rVV10": {"on_each_member's_sign": {"agree": 2, "disagree": 0}, "on_each_pair's_order": {"agree": 1, "disagree": 0}, "mean_difference": 1.27, "mean_absolute_difference_as_percent_of_the_mean_size": 24.9, "mean_absolute_difference_in_changes_between_members_as_percent_of_their_mean_size": 4.2}, "HSE06 against r²SCAN+rVV10": {"on_each_member's_sign": {"agree": 2, "disagree": 0}, "on_each_pair's_order": {"agree": 1, "disagree": 0}, "mean_difference": 1.14, "mean_absolute_difference_as_percent_of_the_mean_size": 22.4, "mean_absolute_difference_in_changes_between_members_as_percent_of_their_mean_size": 16.7}}}]}